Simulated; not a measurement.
{"formula": "C14H13NO6", "space_group": "P-1", "property": "effective masses", "method": {"name": "r²SCAN+rVV10 without spin–orbit coupling or phonons, as the bare bands' conductivity masses, averaged over each edge's carriers at 300 K", "program": "The DFT code and BoltzTraP2 26.3.1"}, "notes": ["A carrier's mass is the harmonic mean over directions.", "The distance to the next band is the least at one k-point, among the states within 0.1 eV of the edge.", "A density-of-states mass gives the effective density of states at 300 K, and can lie under the conductivity mass where a band isn't parabolic.", "Values are capped at 50 mₑ. A heavier mass is only rough, and the interpolation's noise can make it far too light.", "Coordinates of k are in the reciprocal axes of the conventional cell."], "caution": "The crystal's structure or ground state is in some doubt; see the notes after the results.", "values": {"electron_mass_mₑ": 40, "electron_masses_by_direction_mₑ": {"at 7° from b": 30, "at 7° from the normal to the ab plane": 33, "at 9° from the normal to the bc plane": "over 50"}, "electron_density_of_states_mass_mₑ": 15, "effective_density_of_conduction_states_at_300_K_per_cm3": 1.4e+21, "conduction_bottom_at": "zone-boundary point k = (0.5, −0.5, 0.5)", "distance_to_the_next_conduction_band_eV": 0.01, "hole_mass_mₑ": 41, "hole_masses_by_direction_mₑ": {"at 17° from c": 29, "at 31° from [111]": 37, "at 9° from [1−10]": "over 50"}, "hole_density_of_states_mass_mₑ": 17, "effective_density_of_valence_states_at_300_K_per_cm3": 1.8e+21, "valence_top_at": "near k = (0.19, 0.23, 0.14)", "distance_to_the_next_valence_band_eV": 0.0}, "structure": {"cell": {"a": 6.798, "b": 8.799, "c": 11.302, "alpha": 103.24, "beta": 97.38, "gamma": 110.53}, "sites": [["C", "2i", -0.0068, 0.357, 0.3301], ["C", "2i", 0.0629, 0.5152, 0.3116], ["C", "2i", 0.1477, 0.5993, 0.894], ["C", "2i", 0.1489, 0.783, 0.7682], ["C", "2i", 0.22, 0.7607, 0.8816], ["C", "2i", 0.2302, 0.959, 0.7569], ["C", "2i", 0.2249, 0.1294, 0.6264], ["C", "2i", 0.247, 0.9554, 0.2578], ["C", "2i", 0.2532, 0.1527, 0.1285], ["C", "2i", 0.3188, 0.3137, 0.1134], ["C", "2i", 0.3229, 0.1285, 0.242], ["C", "2i", 0.458, 0.4536, 0.2134], ["C", "2i", 0.465, 0.2697, 0.3416], ["C", "2i", 0.4712, 0.568, 0.6738], ["H", "2i", 0.0493, 0.3425, 0.419], ["H", "2i", 0.0461, 0.659, 0.1905], ["H", "2i", 0.1764, 0.6301, 0.3819], ["H", "2i", 0.1677, 0.2109, 0.6882], ["H", "2i", 0.1574, 0.1097, 0.5291], ["H", "2i", 0.2, 0.5702, 0.9774], ["H", "2i", 0.1489, 0.0425, 0.0516], ["H", "2i", 0.1386, 0.2445, 0.947], ["H", "2i", 0.3321, 0.8667, 0.9587], ["H", "2i", 0.4003, 0.1815, 0.6456], ["H", "2i", 0.3666, 0.4598, 0.5953], ["H", "2i", 0.4805, 0.1265, 0.4394], ["H", "2i", 0.507, 0.5782, 0.1993], ["O", "2i", 0.1061, 0.8336, 0.1682], ["O", "2i", 0.1487, 0.9635, 0.6448], ["O", "2i", 0.2526, 0.3456, 0.0072], ["O", "2i", 0.3552, 0.0819, 0.8406], ["O", "2i", 0.3227, 0.9361, 0.3585], ["O", "2i", 0.4556, 0.7476, 0.549], ["N", "2i", -0.0086, 0.5326, 0.2013]], "relaxed_in": "r²SCAN+rVV10", "starting_structure": "a measured one from the Crystallography Open Database"}, "ground_state": {"method": "r²SCAN+rVV10", "program": "dft", "energy_above_hull_meV_per_atom": 211, "magnetic_order": "none"}, "notes_on_the_results": {"notes": ["Electrons, whose edge lies at the zone-boundary point k = (0.5, −0.5, 0.5): 30.3 mₑ at 7° from b, 33.0 at 7° from the normal to the ab plane and 84 at 9° from the normal to the bc plane, with a harmonic mean of 39.9. Their density-of-states mass, with all bands and valleys, is 14.7 mₑ. At the edge's own wavevector, the next band lies 0.09 eV higher. Among the states within 0.1 eV of the edge, that vertical distance falls to about 0.01 eV.", "Holes, whose edge lies at a point near k = (0.19, 0.23, 0.14): 28.9 mₑ at 17° from c, 37.2 at 31° from [111] and 80 at 9° from [1−10], with a harmonic mean of 40.5. Their density-of-states mass, with all bands and valleys, is 17.3 mₑ. At the edge's own wavevector, the next band lies 0.07 eV lower. Among the states within 0.1 eV of the edge, that vertical distance falls to zero.", "The remaining notes are on the crystal's structure and ground state.", "Its volume ends 10% smaller than in the measured structure from which it began. The calculation leaves out thermal and zero-point expansion.", "In our tests on crystals of molecules, so narrow a gap in r²SCAN+rVV10 was typically 25 to 40% narrower than HSE06's, which may itself be too narrow."], "on_the_method": {"known_error": "We have no test on crystals of molecules or on bands as narrow as its electrons' and holes', whose masses depend strongly on the functional, and whose real carriers often hop as small polarons."}}, "run_times": {"this_property": ["r²SCAN+rVV10 single point with band energies, 5 runs (68 atoms, 18 k-points): from 7 s (bands at 2 k-points) to 55 s (bands at 320 k-points) on 16 vCPUs, summing to 2.5 min.", "BoltzTraP2, band interpolation and Boltzmann transport (68 atoms, 4 bands, 86 irreducible k-points): 3 s on 4 vCPUs (AMD EPYC).", "Together these used 41 vCPU-minutes."]}}